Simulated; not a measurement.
{"formula": "Ca5MgCl12", "space_group": "C2/m", "property": "relaxed structure and formation energy", "method": {"name": "r²SCAN+rVV10", "program": "dft", "known_error": "On layered crystals in our tests, it missed measured formation enthalpies by 0.08 eV per atom and volumes by 1.9% on average. Its competing phases and elements may have used any of our builds. Put on one zero, their energies agreed within 0.13 meV per atom in nine of ten, but about one magnetic run in fifty ended in another state."}, "notes": ["A learned potential took the relaxation's first steps, and DFT finished it. No distortion of lower symmetry was looked for, except any that an order of spins or orbitals brings, so the crystal may be unstable against one.", "The hull is built from a list of measured and predicted phases of these elements, in the same method. Most of those were relaxed by a learned potential and then loosely by DFT, which in a few left the potential's cell as it was.", "A label such as Ca1 counts that element's sites, in the structure's order.", "The formation energy is relative to fcc Ca, hcp Mg and Cl₂ molecules.", "Our list of phases has no other structure of this formula, so none was compared.", "The gap of a halide in r²SCAN+rVV10 is typically 25 to 35% too narrow, by our tests."], "caution": "Some of these results are doubtful; see the notes after them.", "structure": {"cell": {"a": 6.933, "b": 12.009, "c": 11.702, "beta": 101.39}, "sites": [["Ca", "2a", 0, 0, 0], ["Ca", "4g", 0, 0.3333, 0], ["Ca", "4h", 0, 0.1667, 0.5], ["Mg", "2d", 0, 0.5, 0.5], ["Cl", "4i", 0.2292, 0, 0.6181], ["Cl", "4i", 0.3741, 0, 0.1237], ["Cl", "8j", 0.1945, 0.3449, 0.6181], ["Cl", "8j", 0.1245, 0.1669, 0.8739]], "relaxed_in": "r²SCAN+rVV10", "before_relaxation": {"source": "a calculated one from the Alexandria database", "space_group": "C2/m", "cell": {"a": 7.014, "b": 12.172, "c": 12.991, "beta": 90.11}, "sites": [["Ca", "2a", 0, 0, 0], ["Ca", "4g", 0, 0.3334, 0], ["Ca", "4h", 0, 0.1667, 0.5], ["Mg", "2d", 0, 0.5, 0.5], ["Cl", "4i", 0.1896, 0, 0.6047], ["Cl", "4i", 0.3336, 0, 0.1107], ["Cl", "8j", 0.1554, 0.3447, 0.6048], ["Cl", "8j", 0.1659, 0.1668, 0.8888]]}}, "values": {"formation_energy_eV_per_atom": -2.676, "energy_above_hull_meV_per_atom": 35, "cohesive_energy_eV_per_atom": 4.27, "band_gap_eV": 5.7, "density_g_per_cm3": 2.26, "volume_Å3_per_atom": 26.53, "magnetic_order": "none", "dimensions_of_bonding": 2, "is_polar": false, "nearest_neighbours_Å": {"Mg–Cl": 2.54, "Ca–Cl": 2.71}, "neighbours": {"Ca1 and Ca2": "6 Cl at 2.71 to 2.73 Å [CaCl₆ octahedron, angles 85 to 95°]", "Ca3": "6 Cl at 2.75 Å [CaCl₆ octahedron, angles 78 to 98°]", "Mg": "6 Cl at 2.54 Å [MgCl₆ octahedron, angles 86 to 94°]", "Cl1 and Cl3": "1 Mg at 2.54 Å and 2 Ca at 2.75 Å", "Cl2 and Cl4": "3 Ca at 2.71 to 2.73 Å"}, "lowest_mixture_of_other_formulas": [{"formula": "CaCl2", "space_group": "Pbca", "share_of_atoms": 0.833, "formation_energy_eV_per_atom": -2.808, "structure_is_by_analogy": true}, {"formula": "MgCl2", "space_group": "R-3m", "share_of_atoms": 0.167, "formation_energy_eV_per_atom": -2.229, "structure_is_from": "the Materials Project"}], "energy_above_that_mixture_meV_per_atom": 35}, "notes_on_the_results": {"notes": ["Through their 6 Cl, Ca1 and Ca2 each share edges with 6 Ca. Through its 6 Cl, Ca3 shares edges with 3 Ca and 3 Mg. Through its 6 Cl, Mg shares edges with 6 Ca.", "The strongest bonds, judged by their lengths, form layers, and the shortest contact between those is Cl–Cl at 3.66 Å.", "The CaCl₂ in the mixture lies 10 meV per atom below a measured form, which is in space group Pnnm (COD 1011280).", "No moments survive from a start with parallel spins.", "Whether the band gap is direct is left open, since the calculated cell is nearly 3 copies of a smaller one, whose bands it folds together."]}, "run_times": {"relaxation_and_ground_state": ["The learned potential PET-MAD, first guess at the structure, which DFT may not use (18 atoms): 9 s on 4 vCPUs (AMD EPYC).", "r²SCAN+rVV10 single point (18 atoms, 16 k-points, spin-polarised): 30 s on 4 vCPUs (Intel Xeon).", "r²SCAN+rVV10 relaxation, 3 runs (18 atoms): from 10 s (24 k-points, 2 steps) to 26 s (16 k-points, 7 steps) on 16 vCPUs (Intel Xeon), summing to 52 s.", "r²SCAN+rVV10 single point with band energies, 3 runs (18 atoms, 24 k-points): from 16 s (bands at 53 k-points) to 28 s (bands at 39 k-points) on 16 vCPUs (Intel Xeon), summing to 64 s.", "Together these used 34 vCPU-minutes."]}}